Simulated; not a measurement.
{"property": "core-level binding energies and their shifts (XPS)", "surface": "hydroxylated hexagonal La₂O₃(0001), with 10.0 OH per nm²", "species": "What this step leaves on the surface.", "step": "First ligand exchange, on hydroxylated hexagonal La₂O₃(0001), with 10.0 OH per nm²: MoO₂Cl₂ binds at O–H and loses Cl as HCl", "equation": "O–H* + MoO₂Cl₂ → O–MoO₂Cl* + HCl", "notation": "A star marks what is bound to the surface.", "molecules": ["MoO₂Cl₂, dichlorodioxomolybdenum", "HCl, hydrogen chloride"], "structure_from": "r²SCAN+rVV10 in our DFT code relaxed it, after a search with a learned potential. In that functional the step's energy is -1.69 eV, where a negative one is downhill. That doesn't show that the step occurs, and the product may have lower forms.", "series": ["Core levels after a step on several surfaces: MoO₂Cl₂ binds at X–H and loses Cl as HCl, changing the surface"], "slab": "The slab was cut from the bulk crystal, with 2 layers of five planes, of which the lowest is held. Water was split on it, at places that were sought with the learned potential PET-MAD and ranked in r²SCAN+rVV10. Its top layer is an oxyhydroxide, with one OH in twelve buried. Its back is bare and relaxed. Here its cell has 62 O, 36 La, 11 H, Mo and Cl in all, on 1.20 nm², which makes 0.83 of the added species per nm². The ending has many forms. This is the lowest that a search found in this cell, and an adsorbate may bring about a lower one. The clean face is metastable, as a rearranged form of a slab of 108 atoms lies about 0.2 eV lower in r²SCAN+rVV10.", "definition": "A binding energy is the energy that takes one electron out of that atom's core shell, with the other electrons relaxed and the nuclei held, as in the main line of an X-ray photoelectron spectrum (XPS). It counts from the clean face's vacuum level, with the substrate's own lines held where they are on the clean face, as spectra are aligned in practice. A measured spectrum counts from the sample's Fermi level, and so lies several eV lower, so it's the distances between the lines here, the substrate's included, that compare with one. A shift is this line less the other, so that a positive one is a higher binding energy. Its initial-state part is the change in the depth of the shell's Kohn–Sham level without a hole, and its final-state part is the rest, which is negative where the hole is better screened. Satellites, multiplets and vibrations are left out.", "method": "Plane-wave PAW DFT in VASP 6.6.1, in r²SCAN, HSE06 and PBEsol, all on that one structure, with a cutoff of 450 eV, real-space projectors, Gaussian smearing of 0.05 eV, the Γ point, and the Coulomb kernel cut off across the vacuum. The PAW files are O, La, H, Mo_sv and Cl_GW. Each energy is the difference of two self-consistent total energies, with and without the hole (ΔSCF). The hole is spherical and has no spin, and the rest of the core is frozen. The runs have no spin. The electron leaves the slab. Our own classical correction turns the thin slab, with a hole in every cell, into a thick solid with one hole. It treats the hole as a charge in a layered dielectric (after Komsa and Pasquarello, Phys. Rev. Lett. 110, 095505, 2013), whose permittivity is the slab's own answer to a field in r²SCAN. With a hole the bands' fillings are held, with few or no empty bands, so VASP's warnings of too few bands and of their order are expected. The energy is minimised until a step gains under 3 meV, or for at most 16 steps (twice, if those still gain over 30), in PBEsol from the ground state's orbitals, and then in each other functional from the last one's. That aims at the state which grows out of the ground state, though where the hole pulls an empty level down, electrons can drift into it. Charges are Bader's, from critic2, and count the hole's own. They're only a rough guide to a shift, since a hole makes its atom's basin swell, and the border between two atoms of one element moves easily. So a species' gain of Bader electrons overstates what the hole draws from the slab, most of all where its atom is bonded to the surface. A bond here is a distance within about 0.4 Å of the sum of two covalent radii.", "scale": "", "known_errors": "Our lab check was on OH, water and small molecules on oxides, half of them on TiO₂. r²SCAN missed 14 measured shifts between two lines of one element in one sample by 0.30 eV on average, or 11% of their mean size (HSE06 by 0.31 eV and PBEsol by 0.29 eV), and by 1.1 at most, and had the right sign in 14 of the 14 of 0.2 eV or more. It missed 4 distances between lines of unlike elements by 0.34 eV on average, or 0.16% (HSE06 by 0.26 eV and PBEsol by 0.53 eV), and by 0.5 at most. That met our own marks. It had no case like this one, with such a species on this sort of substrate, so these values' errors may be larger. A transition metal's own line in a compound is less sure: r²SCAN missed 6 measured shifts of Ti, Cr, Fe and Co between gases by 0.45 eV on average, or 18% (HSE06 by 0.30 eV). The scale of Mo is set in a metallic crystal, and carries over to other materials less well. On such scales r²SCAN's binding energies of gases were off from measurements by -0.1 to +0.1 eV for Sn, -1.2 to -0.3 eV for Ti, -1.1 to -0.3 eV for Cr, +0.3 to +0.4 eV for Fe and +0.2 to +0.9 eV for Co (at most 0.3%), and no other element was tested. A distance between such a line and another element's has that error too, and shifts between like compounds should be surer. On the molecules by which we chose the PAW files, r²SCAN's shifts differed on average from those of all-electron PySCF, whose whole core relaxes, by 0.17 eV for Mo (3%; 4 molecules; 0.04 eV in the final-state part alone), 0.03 eV for O (2%; 8 molecules; 0.05 eV in the final-state part alone) and 0.09 eV for Cl (3%; 7 molecules; 0.03 eV in the final-state part alone). In tests on a few insulators and semiconductors, a line moved by 0.03 eV on average and 0.16 at most with the holes twice as far apart, at the same coverage (21 holes, in PBEsol); by 0.03 eV on average and 0.10 at most with a thicker slab (9 holes, in PBEsol); by 0.01 eV on average and 0.08 at most with a finer k-mesh (15 holes, in PBEsol); by 0.03 eV on average and 0.13 at most with a cutoff of 600 eV and exact projectors (9 holes, in r²SCAN). Between our thin slabs of one compound, the distance of the substrate's own lines from each other varies by up to about 0.4 eV (0.7 in SrTiO₃). No shift of a surface species from a free molecule was checked against measurements, and such a one also has the error of the face's vacuum level. The lines are for this coverage, and include the field of the species in the other cells. In three PBEsol tests outside metals, a quarter of the coverage moved a line by 0.14 to 0.37 eV, or 14 to 27% of the species' change to the vacuum level. A line also depends on its structure: bonds 0.02 Å shorter moved one molecule's Hf 4f by 0.22 eV.", "doubts_on_the_structure": ["Each line's atom is described by its bonds in the structure that was used."], "not_calculated": "La's line, which charge transfer splits in two.", "substrate": {"about": "Its own lines are of a hole on one atom near the clean slab's middle, which is only 6 Å under its outermost atoms, moved by their initial-state shifts to the mean of that element's atoms there.", "doubt": "The energy of the hole in O was slow to settle, so such a line, and the shifts from it, are less sure.", "binding_energy_eV": {"O 1s": {"r²SCAN": 532.08, "HSE06": 532.0, "PBEsol": 532.34}}, "standard_deviation_of_those_atoms'_levels_in_r²SCAN_eV": {"O": 0.11}, "electronic_permittivity_in_the_slab's_middle_in_r²SCAN": 4.2, "change_of_the_vacuum_level_from_the_clean_face's_in_r²SCAN_eV": 1.28}, "lines": [{"line": "Mo 3d5/2", "atom": "Mo1", "which_is": "Mo in ClMoO2, bonded to 2 O and Cl, and to 2 O of the surface", "atoms_like_it_with_itself": 1, "bond_lengths_ang": {"O": [1.7, 1.75], "Cl": [2.47], "surface O": [1.82, 2.08]}, "height_over_the_clean_face's_outermost_heavy_atom_ang": 0.8, "rerun": "So r²SCAN and HSE06 were run again from r²SCAN's own ground state, which stops sooner, with less of that transfer, and those are the values here. Where a transfer is real, the first value may be the better one. PBEsol's correction for the images takes the new dipole too. At first r²SCAN gave 235.71 eV.", "doubt": "Its energy was slow to settle, as La₂O₃'s is without a hole too, and so is a little less sure.", "binding_energy_eV": {"r²SCAN": 235.99, "HSE06": null, "PBEsol": 235.46}, "why_null": {"HSE06": "Its electrons went on drifting, and so no longer fit the correction for the hole's images, which is r²SCAN's."}, "shifts": [{"from": "free MoO2Cl2's Mo bonded to 2 O and 2 Cl", "eV": {"r²SCAN": -3.63, "PBEsol": -3.68}, "initial-state_part_in_r²SCAN_eV": -2.07, "final-state_part_in_r²SCAN_eV": -1.56}], "in_r²SCAN": {"bader_charge_without_and_with_the_hole_e": [2.6, 2.28], "species'_gain_of_bader_electrons_with_the_hole": 0.59, "correction_for_the_hole's_images_already_included_eV": 3.13}}, {"line": "O 1s", "atom": "O2", "which_is": "O in ClMoO2, bonded to Mo, and to La of the surface", "atoms_like_it_with_itself": 1, "bond_lengths_ang": {"Mo": [1.75], "surface La": [2.7]}, "hydrogen_bonds": ["accepted from O, 2.12 Å from the H"], "height_over_the_clean_face's_outermost_heavy_atom_ang": 0.9, "doubt": "Its energy was slow to settle, as La₂O₃'s is without a hole too, and so is a little less sure.", "binding_energy_eV": {"r²SCAN": 534.25, "HSE06": 534.3, "PBEsol": 534.34}, "shifts": [{"from": "the substrate's own line", "eV": {"r²SCAN": 2.17, "HSE06": 2.3, "PBEsol": 2.0}, "initial-state_part_in_r²SCAN_eV": 2.02, "final-state_part_in_r²SCAN_eV": 0.15}, {"from": "free MoO2Cl2's O bonded to Mo", "eV": {"r²SCAN": -4.14, "HSE06": -4.14, "PBEsol": -4.13}, "initial-state_part_in_r²SCAN_eV": -2.72, "final-state_part_in_r²SCAN_eV": -1.42}], "in_r²SCAN": {"bader_charge_without_and_with_the_hole_e": [-0.98, -0.64], "species'_gain_of_bader_electrons_with_the_hole": 0.38, "correction_for_the_hole's_images_already_included_eV": 3.13}}, {"line": "Cl 2p3/2", "atom": "Cl3", "which_is": "Cl in ClMoO2, bonded to Mo", "atoms_like_it_with_itself": 1, "bond_lengths_ang": {"Mo": [2.47]}, "height_over_the_clean_face's_outermost_heavy_atom_ang": 1.9, "doubt": "Its energy was slow to settle, as La₂O₃'s is without a hole too, and so is a little less sure.", "binding_energy_eV": {"r²SCAN": 202.35, "HSE06": 202.41, "PBEsol": 202.36}, "shifts": [{"from": "free MoO2Cl2's Cl bonded to Mo", "eV": {"r²SCAN": -4.2, "HSE06": -4.18, "PBEsol": -4.21}, "initial-state_part_in_r²SCAN_eV": -3.05, "final-state_part_in_r²SCAN_eV": -1.15}], "in_r²SCAN": {"bader_charge_without_and_with_the_hole_e": [-0.66, 0.05], "species'_gain_of_bader_electrons_with_the_hole": 0.26, "correction_for_the_hole's_images_already_included_eV": 3.27}}, {"line": "O 1s", "atom": "O4", "which_is": "O in ClMoO2, bonded to Mo", "atoms_like_it_with_itself": 1, "bond_lengths_ang": {"Mo": [1.7]}, "height_over_the_clean_face's_outermost_heavy_atom_ang": 2.0, "doubt": "Its energy was slow to settle, as La₂O₃'s is without a hole too, and so is a little less sure.", "binding_energy_eV": {"r²SCAN": 534.51, "HSE06": 534.63, "PBEsol": 534.59}, "shifts": [{"from": "the substrate's own line", "eV": {"r²SCAN": 2.43, "HSE06": 2.62, "PBEsol": 2.25}, "initial-state_part_in_r²SCAN_eV": 2.28, "final-state_part_in_r²SCAN_eV": 0.15}, {"from": "free MoO2Cl2's O bonded to Mo", "eV": {"r²SCAN": -3.88, "HSE06": -3.81, "PBEsol": -3.88}, "initial-state_part_in_r²SCAN_eV": -2.46, "final-state_part_in_r²SCAN_eV": -1.42}], "in_r²SCAN": {"bader_charge_without_and_with_the_hole_e": [-0.85, -0.54], "species'_gain_of_bader_electrons_with_the_hole": 0.39, "correction_for_the_hole's_images_already_included_eV": 3.16}}, {"line": "O 1s", "atom": "O5", "which_is": "surface O bonded to H and 2 La, and to Mo of the species", "atoms_like_it_with_itself": 1, "bond_lengths_ang": {"H": [0.97], "La": [2.6, 2.67], "species Mo": [2.08]}, "hydrogen_bonds": ["donated to O, 2.11 Å from the H"], "height_over_the_clean_face's_outermost_heavy_atom_ang": -0.3, "doubt": "Its energy was slow to settle, as La₂O₃'s is without a hole too, and so is a little less sure.", "binding_energy_eV": {"r²SCAN": 535.28, "HSE06": 535.32, "PBEsol": 535.25}, "shifts": [{"from": "the substrate's own line", "eV": {"r²SCAN": 3.2, "HSE06": 3.32, "PBEsol": 2.91}, "initial-state_part_in_r²SCAN_eV": 2.14, "final-state_part_in_r²SCAN_eV": 1.06}], "in_r²SCAN": {"bader_charge_without_and_with_the_hole_e": [-1.34, -0.86], "correction_for_the_hole's_images_already_included_eV": 3.02}}, {"line": "O 1s", "atom": "O6", "which_is": "surface O bonded to 3 La, and to Mo of the species", "atoms_like_it_with_itself": 1, "bond_lengths_ang": {"La": [2.54, 2.54, 2.92], "species Mo": [1.82]}, "height_over_the_clean_face's_outermost_heavy_atom_ang": -0.7, "doubt": "Its energy was slow to settle, as La₂O₃'s is without a hole too, and so is a little less sure.", "binding_energy_eV": {"r²SCAN": 534.07, "HSE06": 534.08, "PBEsol": 534.21}, "shifts": [{"from": "the substrate's own line", "eV": {"r²SCAN": 1.99, "HSE06": 2.08, "PBEsol": 1.87}, "initial-state_part_in_r²SCAN_eV": 1.82, "final-state_part_in_r²SCAN_eV": 0.17}], "in_r²SCAN": {"bader_charge_without_and_with_the_hole_e": [-1.11, -0.73], "correction_for_the_hole's_images_already_included_eV": 3.05}}, {"line": "O 1s", "atom": "O7", "which_is": "surface O bonded to H and 3 La", "atoms_like_it_with_itself": 1, "bond_lengths_ang": {"H": [0.96], "La": [2.44, 2.46, 3.09]}, "height_over_the_clean_face's_outermost_heavy_atom_ang": -0.2, "doubt": "Its energy was slow to settle, as La₂O₃'s is without a hole too, and so is a little less sure.", "binding_energy_eV": {"r²SCAN": 534.34, "HSE06": 534.28, "PBEsol": 534.36}, "shifts": [{"from": "the substrate's own line", "eV": {"r²SCAN": 2.26, "HSE06": 2.27, "PBEsol": 2.02}, "initial-state_part_in_r²SCAN_eV": 0.85, "final-state_part_in_r²SCAN_eV": 1.41}], "in_r²SCAN": {"bader_charge_without_and_with_the_hole_e": [-1.36, -0.86], "correction_for_the_hole's_images_already_included_eV": 2.99}}, {"line": "O 1s", "atom": "O8", "which_is": "surface O bonded to 4 La", "atoms_like_it_with_itself": 1, "bond_lengths_ang": {"La": [2.43, 2.51, 2.55, 2.93]}, "height_over_the_clean_face's_outermost_heavy_atom_ang": -3.4, "doubt": "Its energy was slow to settle, as La₂O₃'s is without a hole too, and so is a little less sure.", "binding_energy_eV": {"r²SCAN": 531.52, "HSE06": 531.41, "PBEsol": 531.77}, "shifts": [{"from": "the substrate's own line", "eV": {"r²SCAN": -0.56, "HSE06": -0.6, "PBEsol": -0.57}, "initial-state_part_in_r²SCAN_eV": -0.36, "final-state_part_in_r²SCAN_eV": -0.2}], "in_r²SCAN": {"bader_charge_without_and_with_the_hole_e": [-1.39, -0.85], "correction_for_the_hole's_images_already_included_eV": 2.78}}], "agreement_of_the_functionals": {"shifts_whose_sign_they_agree_on": 10, "shifts_whose_sign_they_disagree_on": 0, "their_mean_span": "0.18 eV, or 6% of the shifts' mean size"}, "clean_face's_top_atoms'_binding_energies_in_r²SCAN_eV": ["O bonded to H and 2 La, 0.0 Å deep: 534.17", "O bonded to H and 3 La, 0.3 Å deep: 534.66", "O bonded to 4 La, 2.4 Å deep: 532.16", "O bonded to 6 La, 3.3 Å deep: 531.82", "O bonded to 5 La, 3.2 Å deep: 531.90"], "structure": {"about": "In Å, with z along the outward normal. The atoms with lines are numbered, and the rest of the species and the slab's nearest atoms follow.", "cell_ang": [[11.786, 0.0, 0.0], [-5.893, 10.207, 0.0], [0.0, 0.0, 24.0]], "atoms": ["Mo1 0.00 0.00 0.00", "O2 1.00 1.43 0.13", "Cl3 -1.87 1.21 1.07", "O4 0.41 -1.15 1.18", "O5 -1.66 -0.53 -1.13", "O6 0.79 -0.60 -1.52", "O7 3.71 -0.09 -1.04", "O8 -0.75 -0.28 -4.23", "H 3.40 0.09 -0.15", "H -2.49 -0.57 -0.63", "H 1.29 3.50 -0.21", "La -2.58 -0.99 -5.65", "La 5.30 0.96 -2.56", "La 3.16 -2.04 -2.43", "La -0.65 -2.30 -2.75", "La 1.58 1.61 -2.50", "La 1.25 -0.97 -5.64", "H 1.21 -3.11 -0.25", "H -2.49 3.48 -0.09", "La -2.71 1.51 -2.51", "H 3.62 2.60 -0.72", "O 1.31 -3.37 -1.17", "O 1.34 4.00 -1.03", "O 3.74 2.70 -1.67", "O 7.28 -0.15 -1.08", "O -2.67 -3.23 -1.24", "O -0.65 -2.17 -6.43", "La -0.66 2.34 -5.53", "H -2.63 -3.19 -0.28", "O -0.59 2.38 -2.92", "O 5.19 -1.33 -3.36", "O 2.99 0.37 -3.99"]}, "run_times": ["the ground state of a slab in VASP, in PBEsol and then r²SCAN and then HSE06, with its answer to a field (111 atoms): 5,036 s on 16 vCPUs (AMD EPYC).", "a core hole of a slab in VASP, in PBEsol and then r²SCAN and then HSE06, 8 runs (111 atoms): 2,006 to 2,730 s each on 16 vCPUs (AMD EPYC, Intel Xeon).", "a core hole of a slab in VASP, in r²SCAN and then HSE06 (111 atoms): 3,628 s on 16 vCPUs (AMD EPYC)."]}